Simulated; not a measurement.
{"formula": "KSnPS4", "space_group": "P2_1/c", "property": "point defect", "of": {"defect": "Sb on Sn's site"}, "method": {"name": "DD-RSH-CAM supercell at one k-point, with the atoms held where r²SCAN left them after a search in PBEsol, and corrected for its size", "program": "VASP 6.6.1, with our DFT code for the band gap and the permittivities, and pydefect 0.10.1 for the correction", "known_error": "Seventeen donors' levels were 0.19 eV from measured ones on average, but the six deeper than 0.1 eV were 0.4 off and the worst 1.7."}, "notes": ["Charges from +1 to −1 were calculated, in a supercell of 56 atoms whose images lie 11.1 Å apart. There, at one mean-value k-point, away from Γ, VASP relaxed twelve defect structures with PBEsol, and then, with r²SCAN, the best at each charge that the defect held. A relaxation stops, often at its first step in the second functional, once it is predicted to gain under 4 meV more in the first or 8 meV in the second, and that gain is counted. One that runs out of steps may have up to 50 meV left. The size correction (after Kumagai and Oba) uses a static permittivity of 7 to 31 by axis.", "Only the nearest neighbours are listed, so longer bonds may be left out.", "The remaining notes are on the crystal's structure and ground state.", "The gap in r²SCAN is typically 20 to 30% too narrow, by our tests."], "caution": "Some of these results are doubtful; see the notes after them.", "structure": {"cell": {"a": 6.928, "b": 12.227, "c": 11.417, "beta": 128.96}, "sites": [["K", "4e", 0.1074, 0.1049, 0.3716], ["Sn", "4e", 0.299, 0.6285, 0.6148], ["P", "4e", 0.3437, 0.1621, 0.1336], ["S", "4e", 0.1293, 0.2354, 0.6458], ["S", "4e", 0.127, 0.0833, 0.9276], ["S", "4e", 0.3886, 0.75, 0.8494], ["S", "4e", 0.4911, 0.5466, 0.1963]], "relaxed_in": "r²SCAN", "starting_structure": "a measured one from the Crystallography Open Database"}, "values": {"host_band_gap_eV": 3.11, "stable_charges": [1, -1], "transition_levels": [{"charges": "+1/-1", "above_valence_band_eV": 2.0, "below_conduction_band_eV": 1.11}]}, "ground_state": {"method": "r²SCAN", "program": "our DFT code", "energy_above_hull_meV_per_atom": 0, "magnetic_order": "none"}, "notes_on_the_results": {"notes": ["VASP then ran DD-RSH-CAM on three of the defect's structures and on the perfect cell, with the atoms held. Those are the states that were stable in r²SCAN or might become so, and the hybrid hasn't tested any other charge. The valence-band top is the perfect cell's highest level, moved by r²SCAN's step from its k-point to the true top, and the gap of 3.1 eV is DD-RSH-CAM's by our DFT code. These values leave out spin–orbit coupling, which narrows the ground state's gap by 0.02 eV. DD-RSH-CAM's share of exact exchange falls from 100% at short range to 20% at long range, which is the inverse of the crystal's electronic permittivity, and is half way between at 0.4 Å.", "As the Fermi level rises through the gap, the defect's charge goes from +1 to −1. (+1/−1) lies 2.00 eV above the valence-band top and 1.11 eV below the conduction-band bottom. It takes more than one electron at once (negative U), and there the charge 0 lies 0.12 eV higher.", "Counting from the valence-band top, the study from r²SCAN's energies, in HSE06's gap of 2.6 eV, has (+1/0) at 1.63 eV; (0/−1) at 1.69 eV. That puts (+1/0) 0.93 eV and (0/−1) 0.87 eV below HSE06's conduction-band bottom.", "At a charge of +1, it has 5 S at 2.56 to 2.96 Å, where Sn had 5 S at 2.72 to 3.08 Å. At a charge of −1, it has 4 S at 2.52 to 3.06 Å, where Sn had 5 S at 2.72 to 3.08 Å (of which 1 S is now 3.60 Å away), and lies 0.7 Å off the site, and 2 S atoms have moved 1.0 to 1.2 Å off their sites.", "At a charge of +1, DD-RSH-CAM leaves a force of 0.8 eV/Å, net of any in the perfect cell, on an atom, so that state might gain up to some tenths of an eV by relaxing.", "The remaining notes are on the crystal's structure and ground state.", "Its volume ends 8% larger than in the measured structure from which it began, which is beyond the usual error."]}, "run_times": {"this_property": ["Our DFT code, r²SCAN DFPT permittivity and Born charges with their ground state (28 atoms, 24 k-points, further k-points of its own for the field's response): 5 s on one H100 GPU.", "Our DFT code, RPA@r²SCAN dielectric matrix at one q-point with its ground state (28 atoms, 2 k-points, 3,137 empty bands, 100 eV screening cutoff): 11 min on 16 vCPUs (Intel Xeon).", "Our DFT code, DD-RSH-CAM single point (28 atoms, 12 k-points): 2.9 min on 32 vCPUs (Intel Xeon).", "Our DFT code, DD-RSH-CAM's screened stand-in single point with band energies (28 atoms, 12 k-points, bands at 1 k-point): 2.9 min on 32 vCPUs (Intel Xeon).", "Our DFT code, r²SCAN single point (28 atoms, 12 k-points): 18 s on 4 vCPUs (Intel Xeon 6975P-C).", "Our DFT code, HSE06 single point with band energies (28 atoms, 12 k-points, bands at 1 k-point): 3.4 min on 32 vCPUs (Intel Xeon).", "Our DFT code, r²SCAN single point with band energies (28 atoms, 45 k-points, bands at 4 k-points): 25 s on 4 vCPUs (AMD EPYC 9R45).", "Our DFT code, r²SCAN DFPT Γ-point phonons, permittivity and Born charges with their ground state (28 atoms, 24 k-points, further k-points of its own for the field's response): 8 s on one H100 GPU.", "Our DFT code, r²SCAN DFPT Γ-point phonons with their ground state (28 atoms, 84 k-points): 4.1 min on 16 vCPUs (AMD EPYC).", "pydefect, finite-size charge corrections, 13 runs: 2 to 3 s each on 4 vCPUs (AMD EPYC), summing to 33 s.", "Its runs, timed or not, include those on the perfect crystal, and the semilocal search for the defect's structures."]}}